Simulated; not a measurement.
{"formula": "CaInVF6", "space_group": "P312", "property": "magnetic ground state among collinear orders", "method": {"name": "r²SCAN+U (U = 1 eV on V)", "program": "dft", "known_error": "On oxides and halides with a U in our tests, it told rightly whether a magnet has a net moment or is an antiferromagnet in 158 of 184, missed measured ordered moments by 0.3 μB on average, and gave an order to 10 of 11 that really have none. Its competing phases and elements may have used one too. Put on one zero, their energies agreed within 0.13 meV per atom in nine of ten, but about one magnetic run in fifty ended in another state."}, "notes": ["The moments are spins alone, and a site's is that within a sphere whose radius is about 0.4 of its atom's shortest bond.", "In our tests on five chlorides and bromides, the gap in r²SCAN with a U was up to 1.5 eV too narrow. We have tested no fluoride, whose gap may be several eV too narrow."], "caution": "Some of these results are doubtful; see the notes after them.", "structure": {"cell": {"a": 5.712, "c": 5.647}, "sites": [["Ca", "1a", 0, 0, 0], ["In", "1d", "1/3", "2/3", 0.5], ["V", "1e", "2/3", "1/3", 0], ["F", "6l", 0.3732, 0.0576, 0.8089]], "relaxed_in": "r²SCAN+U (U = 1 eV on V)", "starting_structure": "a calculated one from the Alexandria database"}, "values": {"magnetic_order": "ferromagnetic", "kind_of_order_is_decided_in_this_method": false, "net_moment_μB_per_formula_unit": 2.0, "magnetisation_T": 0.15, "site_moments_μB": {"V": 1.55}, "list_of_orders": [{"order": "parallel spins", "energy_meV_per_magnetic_atom": 0}, {"order": "spins opposed in all of the V–V pairs at 5.65 Å and 2/3 at 5.71 Å", "energy_meV_per_magnetic_atom": 0.0}, {"order": "spins opposed in all of the V–V pairs at 5.65 Å and none at 5.71 Å", "energy_meV_per_magnetic_atom": 0.0}, {"order": "spins opposed in none of the V–V pairs at 5.65 Å and 2/3 at 5.71 Å", "energy_meV_per_magnetic_atom": 0.1}]}, "ground_state": {"method": "r²SCAN+U", "program": "dft", "energy_above_hull_meV_per_atom": 83}, "notes_on_the_results": {"notes": ["By their coarse meshes of k-points, the list's energies can be several meV off.", "The lowest orders that were compared lie within 1 meV per magnetic atom of each other, so in this method the crystal would order only below about 10 K, if at all, unless other pairs of spins couple more strongly.", "The magnetic order is undecided, since the lowest states are too close to rank with confidence. One of them has opposed spins and no net moment, and the values are for another.", "This is the lowest state found from five collinear starts. The list's distances and energies, per V, are from rougher runs with fewer k-points, on the structure relaxed from parallel spins. With the full k-points, and relaxed only where that promised a gain, the best other state lies within 0.1 meV per V of it. The gap depends on the order: in r²SCAN+U and on the same k-points, another state, with opposed spins and no net moment, has a gap that is 0.13 eV wider. The list leaves out the state without moments, which lies at +2230.", "The electrons with a U may settle in several states, and this is the lowest that a search found in this cell."]}}